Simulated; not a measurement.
{"material": "W(110) on In₂O₃(01−12) (corundum structure)", "family": "metal films on oxides and halides", "design": {"metal": "W(110)", "substrate": "rh-In2O3(01-12)"}, "interface": "W(110) on In₂O₃(01−12) (corundum structure)", "metal_structure": "bcc", "model": "A clean film on a clean face, at 0 K. It is strained to a common cell with at least six of its atoms to a layer, and never to a smaller one or a multiple of that, even where the two lattices match, so it usually meets the face at many different sites. The work of adhesion is the work to part them, or twice the metal's surface energy if that is less. The contact angle follows from it by the Young–Dupré equation.", "method": "r²SCAN+rVV10 with PAW at 450 eV, in the DFT code. The learned potential PET-MAD searched for the face's reconstruction and the film's placing, and DFT relaxed the lowest that it found, with the ceramic's lower half held and the film's outer layers rigid. There is no dipole correction. Each material's crystal and surface energy, and an insulator's band edges, were calculated once beforehand, and aren't among this design's timed runs.", "check_against_measurements": {"summary": "The work of adhesion was compared with published wetting, mostly read at second hand (Harding 1970, Ogino 1973, Li 1992, Gladkikh 2015, and others). Nearly all is of liquid drops, whose works were divided by 0.78, the median ratio of the liquids' measured tensions to the calculated surface energies. On 46 pairs, changes were 0.73 J/m² off, against 0.84 for predicting none, but changes of substrate alone were no better than predicting none, and Fe, Co and Ni on silica came out about 1 J/m² too low. So the least change is supported only for a change of metal. A single contact angle, fitted to all pairs, does better, at 0.60. Pairs that reacted in the laboratory were left out, though some are allowed here, such as Ti on MgO. The angle was not scored, and the height and the barrier are unchecked. Three pairs that were found later, on Y₂O₃ and BaTiO₃, were missed by 0.4 to 0.6 J/m², and leave those figures nearly as they are. Only 16 of the listed crystals were compared, so the rest are unchecked, as are films of Sb, Bi and compounds.", "properties": {"work of adhesion": {"bar": "missed, with an error in a change of 0.73 J/m² where at most 0.45 was allowed, and 73% of signs right where 80% were needed", "least_change_taken_as_resolved": "0.8 J/m²"}}, "failed": {"a work of adhesion's change between two substrates": "an error in a change of 0.68 J/m², against a bar of 0.45 and 0.60 for predicting no change"}}, "warnings": ["A barrier below about 1 eV may be no barrier at all, since r²SCAN's Fermi level stops near its own conduction edge, which lies up to 0.8 eV below HSE06's."], "caution": "Some of these results are doubtful; see the notes after them.", "work_of_adhesion_J_per_m2": 2.93, "work_to_part_J_per_m2": 2.93, "work_to_part_before_sides_relax_J_per_m2": 5.39, "work_to_part_by_PET_MAD_J_per_m2": 2.28, "given_back_as_sides_relax_J_per_m2": {"film": 0.51, "ceramic": 1.95}, "contact_angle_degrees": 105, "metal_surface_energy_J_per_m2": 3.91, "ceramic_surface_energy_mean_of_both_faces_J_per_m2": 1.52, "first_layer_above_highest_ceramic_atom_angstrom": 1.21, "first_layer_to_nearest_ceramic_atom": {"W–O": {"least_angstrom": 1.88, "mean_angstrom": 2.48, "film_atoms": 9, "film_atoms_near_the_least": 6, "near_means_within_angstrom": 0.35}, "W–In": {"least_angstrom": 2.72, "mean_angstrom": 3.02, "film_atoms": 9, "film_atoms_near_the_least": 5, "near_means_within_angstrom": 0.35}}, "in_the_top_angstrom_of_a_cell_of_the_bare_face": "2 O and 2 In", "area_angstrom2": 63.5, "film_principal_strains": [0.0388, -0.0384], "angle_as_laid_between_film_shortest_in_plane_bond_and_face_shortest_repeat_degrees": 46.4, "k_mesh": [3, 3, 1], "electron_barrier_with_HSE06_edges_eV": -0.71, "ceramic_HSE06_gap_on_its_mesh_eV": 2.8, "barrier_range_over_the_middle_atoms_eV": 0.66, "barrier_definition": "The bulk's HSE06 conduction edge, lined up on the electrostatic potential at the slab's middle atoms, less the slab's r²SCAN+rVV10 Fermi level. The range is the span of those atoms' line-ups. That span is between single sites of a thin, relaxed slab, and isn't the mean's error. In 173 test designs the innermost atoms alone moved the mean by at most about 0.25 eV.", "bulk_HSE06_and_r2SCAN_edges_seconds_on_16_CPUs": 55, "structure_relaxed_by_PET_MAD": {"cell_angstrom": [[5.497, 5.778, 0.0], [-5.497, 5.778, 0.0], [0.0, 0.0, 30.286]], "elements": ["O", "O", "O", "O", "In", "In", "In", "In", "O", "O", "O", "O", "In", "In", "In", "In", "O", "O", "O", "O", "O", "O", "O", "O", "In", "In", "In", "In", "O", "O", "O", "O", "In", "In", "In", "In", "O", "O", "O", "O", "O", "O", "O", "O", "In", "In", "In", "In", "O", "O", "O", "O", "In", "In", "In", "In", "O", "O", "O", "O", "W", "W", "W", "W", "W", "W", "W", "W", "W", "W", "W", "W", "W", "W", "W", "W", "W", "W", "W", "W", "W", "W", "W", "W", "W", "W", "W", "W", "W", "W", "W", "W", "W", "W", "W", "W"], "positions_angstrom": [[1.928, 4.714, 5.5], [-3.57, 4.714, 5.5], [0.818, 1.825, 5.5], [0.818, 7.603, 5.5], [-2.872, 6.669, 5.866], [2.625, 6.669, 5.866], [0.12, 3.78, 5.866], [0.12, 9.558, 5.866], [4.381, 5.388, 6.536], [-1.116, 5.388, 6.536], [-1.636, 8.277, 6.536], [-1.636, 2.499, 6.536], [2.764, 4.092, 7.462], [-2.733, 4.092, 7.462], [-0.019, 1.202, 7.462], [-0.019, 6.981, 7.462], [-3.573, 6.176, 7.88], [1.924, 6.176, 7.88], [0.821, 3.287, 7.88], [0.821, 9.066, 7.88], [-0.824, 7.212, 9.427], [-0.824, 1.434, 9.427], [3.571, 4.324, 9.427], [-1.926, 4.324, 9.427], [0.0, 3.504, 9.801], [0.0, 9.282, 9.801], [-2.75, 6.393, 9.801], [2.747, 6.393, 9.801], [1.629, 2.204, 10.639], [1.629, 7.982, 10.639], [1.12, 5.093, 10.639], [-4.378, 5.093, 10.639], [0.002, 0.894, 11.465], [-0.003, 6.685, 11.467], [2.749, 3.796, 11.475], [-2.754, 3.797, 11.45], [-0.83, 8.738, 11.811], [-0.834, 2.939, 11.762], [-1.924, 5.844, 11.802], [3.57, 5.835, 11.821], [1.936, 4.062, 13.61], [-3.542, 4.016, 13.478], [0.817, 1.175, 13.534], [0.797, 6.914, 13.525], [-2.759, 6.116, 13.713], [2.744, 6.167, 13.718], [0.016, 3.256, 13.621], [0.02, 9.001, 13.711], [4.328, 4.804, 14.519], [-1.118, 4.802, 14.48], [-1.598, 7.697, 14.514], [-1.511, 1.975, 14.454], [2.936, 3.496, 15.591], [-2.618, 3.483, 15.47], [-0.177, 0.557, 15.549], [-0.13, 6.388, 15.544], [2.324, 6.384, 15.955], [-3.492, 5.639, 15.835], [-0.062, 3.152, 16.888], [0.69, 8.766, 15.874], [2.014, 11.34, 17.741], [0.683, 8.723, 17.771], [4.961, 11.996, 18.244], [0.071, 13.119, 18.186], [-1.09, 10.66, 18.184], [3.18, 13.883, 18.192], [3.777, 9.373, 18.131], [-2.976, 12.496, 17.762], [1.221, 15.767, 18.055], [3.441, 11.581, 20.356], [2.229, 9.026, 20.256], [1.048, 6.498, 20.303], [1.636, 13.504, 20.32], [0.415, 10.923, 20.293], [-0.808, 8.4, 20.342], [-0.181, 15.46, 20.348], [-1.424, 12.892, 20.326], [-2.64, 10.352, 20.311], [1.938, 11.279, 22.551], [0.716, 8.711, 22.551], [4.992, 11.921, 22.551], [0.105, 13.205, 22.551], [-1.116, 10.637, 22.551], [3.159, 13.848, 22.551], [3.77, 9.353, 22.551], [-2.949, 12.563, 22.551], [1.327, 15.774, 22.551], [3.465, 11.6, 24.786], [2.243, 9.032, 24.786], [1.022, 6.464, 24.786], [1.632, 13.526, 24.786], [0.411, 10.958, 24.786], [-0.811, 8.39, 24.786], [-0.2, 15.452, 24.786], [-1.422, 12.884, 24.786], [-2.643, 10.316, 24.786]]}, "structure_relaxed_by_DFT": {"cell_angstrom": [[5.497, 5.778, 0.0], [-5.497, 5.778, 0.0], [0.0, 0.0, 30.286]], "elements": ["O", "O", "O", "O", "In", "In", "In", "In", "O", "O", "O", "O", "In", "In", "In", "In", "O", "O", "O", "O", "O", "O", "O", "O", "In", "In", "In", "In", "O", "O", "O", "O", "In", "In", "In", "In", "O", "O", "O", "O", "O", "O", "O", "O", "In", "In", "In", "In", "O", "O", "O", "O", "In", "In", "In", "In", "O", "O", "O", "O", "W", "W", "W", "W", "W", "W", "W", "W", "W", "W", "W", "W", "W", "W", "W", "W", "W", "W", "W", "W", "W", "W", "W", "W", "W", "W", "W", "W", "W", "W", "W", "W", "W", "W", "W", "W"], "positions_angstrom": [[1.928, 4.714, 5.5], [-3.57, 4.714, 5.5], [0.818, 1.825, 5.5], [0.818, 7.603, 5.5], [-2.872, 6.669, 5.866], [2.625, 6.669, 5.866], [0.12, 3.78, 5.866], [0.12, 9.558, 5.866], [4.381, 5.388, 6.536], [-1.116, 5.388, 6.536], [-1.636, 8.277, 6.536], [-1.636, 2.499, 6.536], [2.764, 4.092, 7.462], [-2.733, 4.092, 7.462], [-0.019, 1.202, 7.462], [-0.019, 6.981, 7.462], [-3.573, 6.176, 7.88], [1.924, 6.176, 7.88], [0.821, 3.287, 7.88], [0.821, 9.066, 7.88], [-0.824, 7.212, 9.427], [-0.824, 1.434, 9.427], [3.571, 4.324, 9.427], [-1.926, 4.324, 9.427], [0.0, 3.504, 9.801], [0.0, 9.282, 9.801], [-2.75, 6.393, 9.801], [2.747, 6.393, 9.801], [1.629, 2.204, 10.639], [1.629, 7.982, 10.639], [1.12, 5.093, 10.639], [-4.378, 5.093, 10.639], [0.002, 0.895, 11.474], [-0.004, 6.684, 11.475], [2.745, 3.798, 11.49], [-2.753, 3.798, 11.461], [-0.829, 8.745, 11.797], [-0.832, 2.947, 11.754], [-1.93, 5.858, 11.791], [3.568, 5.846, 11.814], [1.928, 4.067, 13.574], [-3.554, 4.032, 13.447], [0.816, 1.19, 13.514], [0.803, 6.923, 13.493], [-2.763, 6.12, 13.718], [2.743, 6.171, 13.728], [0.003, 3.25, 13.632], [0.024, 9.001, 13.708], [4.333, 4.812, 14.507], [-1.128, 4.805, 14.44], [-1.602, 7.714, 14.5], [-1.528, 1.974, 14.463], [2.926, 3.505, 15.552], [-2.62, 3.507, 15.475], [-0.158, 0.552, 15.537], [-0.13, 6.368, 15.519], [2.256, 6.298, 15.964], [-3.518, 5.648, 15.806], [-0.082, 3.135, 16.786], [0.726, 8.762, 15.841], [2.049, 11.335, 17.752], [0.672, 8.693, 17.745], [4.979, 11.986, 18.204], [0.079, 13.14, 18.13], [-1.104, 10.642, 18.151], [3.19, 13.864, 18.128], [3.823, 9.385, 18.099], [-2.959, 12.497, 17.779], [1.24, 15.752, 17.956], [3.45, 11.576, 20.298], [2.232, 9.024, 20.19], [1.063, 6.5, 20.242], [1.643, 13.504, 20.246], [0.419, 10.926, 20.23], [-0.806, 8.392, 20.276], [-0.17, 15.46, 20.286], [-1.412, 12.9, 20.261], [-2.638, 10.346, 20.245], [1.946, 11.275, 22.488], [0.724, 8.707, 22.488], [5.0, 11.917, 22.488], [0.114, 13.201, 22.488], [-1.108, 10.633, 22.488], [3.168, 13.843, 22.488], [3.778, 9.349, 22.488], [-2.94, 12.559, 22.488], [1.335, 15.769, 22.488], [3.473, 11.596, 24.724], [2.252, 9.028, 24.724], [1.03, 6.46, 24.724], [1.641, 13.522, 24.724], [0.419, 10.954, 24.724], [-0.803, 8.386, 24.724], [-0.192, 15.448, 24.724], [-1.413, 12.88, 24.724], [-2.635, 10.312, 24.724]]}, "notes_on_the_results": {"known_limit": "The size of a negative barrier is unsure. Such a value says only that this method finds no barrier, with r²SCAN+rVV10's Fermi level above even HSE06's bulk conduction edge. Electrons can then enter the ceramic and bend its bands over 1 to 3 nm, so the value depends on the depth at which it's read, which here is the middle of a thin slab. On TiO₂ and titanates, and less so on NaTaO₃ and WO₃, a negative value may come more from the line-up than from bending, as it depends on which atoms place the edge. Which atoms place the edge correctly wasn't established.", "warnings": ["This interface has reacted: the film has pulled 1 O out of place, breaking each one's shortest bond to the ceramic. So these works are not those of an intact interface.", "The ceramic's top, from which the height is taken, is at its highest O, and 1.02 Å above the bare face's. Of the atoms in its outer 1 Å, 2 of 4 O have risen by 0.19 to 1.02 Å and 3 of 4 In have risen by 0.11 to 0.15 Å. The rest have kept their heights within 0.1 Å."]}, "run_times": ["search of a film's placings with PET-MAD (96 atoms): 89 s on 16 vCPUs (AMD EPYC).", "r²SCAN+rVV10 relaxation of a slab, 5 runs (36 to 96 atoms): 25 to 442 s each on 16 vCPUs (AMD EPYC).", "r²SCAN+rVV10 levels of a slab (96 atoms): 38 s on 16 vCPUs (AMD EPYC)."]}